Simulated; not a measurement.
{"formula": "NbIrGe", "space_group": "F-43m", "property": "spin–orbit splittings at the band edges", "method": {"name": "r²SCAN with spin–orbit coupling", "program": "dft", "known_error": "In our tests on 11 semiconductors with no atom heavier than tellurium, r²SCAN's split-off energies were typically 5% under the measured ones (in Carrier and Wei, arXiv:cond-mat/0403409), while its gaps are usually too narrow, and its spin splittings have had only one test against measurement (Sakano et al., arXiv:1205.3005)."}, "notes": ["The bands, and so the gap, were made self-consistent with spin–orbit coupling, with no atom moved.", "The remaining notes are on the crystal's structure and ground state.", "In an intermetallic compound, boride, carbide or silicide of a transition metal, the gap in r²SCAN can be too wide as well as too narrow."], "structure": {"cell": {"a": 5.987}, "sites": [["Nb", "4a", 0, 0, 0], ["Ir", "4c", 0.25, 0.25, 0.25], ["Ge", "4b", 0.5, 0.5, 0.5]], "relaxed_in": "r²SCAN", "starting_structure": "a calculated one from the Alexandria database"}, "values": {"r²SCAN_gap_without_the_coupling_eV": 0.85, "r²SCAN_gap_with_the_coupling_eV": 0.82, "valence_top_at": "L", "conduction_bottom_at": "X", "valence_spin_splitting_meV": 0, "valence_spin_splitting_coefficient_α_eV_Å": "under 0.05", "conduction_spin_splitting_meV": 0, "conduction_spin_splitting_coefficient_α_eV_Å": "under 0.05"}, "ground_state": {"method": "r²SCAN", "program": "dft", "energy_above_hull_meV_per_atom": 0, "magnetic_order": "none"}, "notes_on_the_results": {"notes": ["Without the coupling, neither edge is a threefold level that lies clear of the other bands, so no split-off energy is given.", "Spins at the valence edge: the band's two branches lie within 1 meV of each other. Near L they have no splitting that is linear in k, or one with a coefficient under 0.05 eV Å. The fit gives about 0.005, which is too small to be resolved here.", "Spins at the conduction edge: the band's two branches lie within 1 meV of each other. Near X they have no splitting that is linear in k, or one with a coefficient under 0.05 eV Å. The fit gives about 0.041, which is too small to be resolved here."]}, "run_times": {"this_property": ["r²SCAN+SOC single point with band energies (3 atoms, 7×7×7 k-mesh, with a search for the band edges over many further k-points): 10 s on 4 vCPUs (AMD EPYC)."]}}